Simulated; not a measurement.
{"title": "Diffusion of Cu through ZrSi₂, by Si vacancies", "series": ["Cu in silicides, on a non-metal's site", "Guests in ZrSi₂, on the Si site"], "method": "Plane-wave PAW DFT in our DFT code, in a neutral periodic cell of the ideal crystal, of fixed size, at 0 K, with no zero-point energy or spin–orbit coupling. The learned potential PET-MAD-S 1.6 proposed starting structures, and gives none of the values. r²SCAN relaxed them with quicker settings: a 2×2×2 k-mesh, a smearing of 0.2 eV, coarser grids, larger cores for a host's late metals, and plane waves that fade out around 390 eV. r²SCAN's energies are single points at those structures, on a 5×5×5 mesh (interpolated from a coarser one) with that cutoff at 450 eV and a search for lower electronic and magnetic states, and are extrapolated from a smearing of 0.1 eV to none. PBEsol, RPBE and optB86b-vdW gave single points on the coarse mesh, with spin only where r²SCAN has moments and with those structures stretched to each one's own lattice, and take r²SCAN's correction for the mesh.", "search": "The potential found 48 forms and tried 141 paths between them. r²SCAN then made 28 relaxations, screened the saddles that could matter by single points, and made 23 climbing-image elastic bands, from bent starts. No saddle's vibrations were calculated. The search allows one vacancy, within 5.1 Å of the guest, and at most one host atom on a wrong site, so it leaves out clusters of vacancies. This is diffusion through the perfect lattice, while in a real film grain boundaries are often much faster.", "definitions": "The migration barrier is the highest saddle of the lowest path found on which the guest can travel without end, over the defect's lowest form. The pair has to travel as a whole, so the vacancy must also get round the guest, or leave it and come back. A binding energy is positive where the two attract. The activation energies are the highest saddle over the lone guest on its site, with and without the cost of making the vacancy, and hold at low temperature while few guests are paired. But where a vacancy costs less than the binding energy, most guests on these sites are paired in equilibrium, so the one with equilibrium vacancies counts from the pair, and equals the migration barrier. Clusters aren't allowed for. A guest that prefers another sort of site has to pay that difference too. A removed host atom goes to a reservoir at either of two limits. Each is where the host meets that pure element (hexagonal close-packed Zr; diamond-cubic Si) or, if that comes first, where the other element's vacancies cost nothing. Each method has its own limits, which are named as in r²SCAN. These are outer bounds, which ignore antisites, the host's other compounds and any that the guest would form. A relaxation volume is by how much the defect would swell the crystal at a fixed shape (which the bulk modulus also assumes), and directions are on the conventional cell's three axes.", "known_errors": "Against measurements, the main method's activation energies with equilibrium vacancies, taken at a pure element's chemical potential or midway between the two and not at these records' narrower limits, were 51% off on average (2.25 eV, and at worst 101% too high, for Mo in MoSi₂) for 10 cases in TiC, ZrC, NbC, NiAl, MoSi₂, TiSi₂, CoSi₂ and TiN, and 9 were too high. That misses our mark for the values. The other functionals erred alike. The cell's size and the search's limits explain a part. The rest, which wasn't tested, is probably that real samples are off stoichiometry, and diffuse by clusters of defects or along boundaries. So diffusion in a real film may be many decades faster. The barrier wasn't checked apart from the other terms. In tests, a final mesh 1.6 times as dense moved 9 barriers by 0.01 eV on average (0.4% of their size, and 0.03 eV at most), and 21 vacancies' formation energies by 0.03 eV on average (1.4% of their size, and 0.13 eV at most). Cells of twice the size moved 14 barriers by 0.09 eV on average (3.0% of their size, and 0.39 eV at most), and 12 vacancies' formation energies by 0.07 eV on average (2.3% of their size, and 0.29 eV at most). VASP in our DFT code's place moved 7 barriers by 0.01 eV on average (0.3% of their size, and 0.02 eV at most), and 4 vacancies' formation energies by 0.01 eV on average (0.3% of their size, and 0.02 eV at most). The search can miss a lower path or form. Of 53 routes that a test searched again, twice as hard and with other potentials, 4 ended with a saddle or a resting form over 0.1 eV lower, and 2 with one that much higher, by up to 23% of the barrier. Binding energies are less sure in proportion. The denser mesh moved 7 of them by 0.03 eV on average (9% of their size, and 0.06 eV at most), and the larger cells moved 10 by 0.04 eV (10%, and 0.14 eV at most).", "host": {"name": "ZrSi₂", "structure": "ZrSi₂ type (C49)", "space_group": "Cmcm (63)", "r²SCAN lattice constants, Å": [3.688, 14.868, 3.666], "r²SCAN bulk modulus, GPa": 133, "supercell": "120 sites, at least 13.93 Å from their images", "formation energy, eV per atom": {"r²SCAN": -0.66, "PBEsol": -0.76, "RPBE": -0.63, "optB86b-vdW": -0.67}, "r²SCAN mean Bader charges, e": {"Zr": 1.44, "Si": -0.72}, "r²SCAN chemical potentials, in eV from the pure elements'": {"Zr-rich (where Si vacancies cost nothing)": {"Zr": -0.4, "Si": -0.79}, "Si-rich": {"Zr": -1.99, "Si": 0.0}}}, "values": {"migration barrier, eV": {"r²SCAN": 1.11, "PBEsol": 1.2, "RPBE": 1.06, "optB86b-vdW": 1.13}, "vacancy's formation energy, eV": {"against pure Si": {"r²SCAN": 0.79, "PBEsol": 1.18, "RPBE": 0.83, "optB86b-vdW": 1.02}, "Zr-rich (where Si vacancies cost nothing)": {"r²SCAN": 0.0, "PBEsol": 0.05, "RPBE": 0.0, "optB86b-vdW": 0.02}, "Si-rich": {"r²SCAN": 0.79, "PBEsol": 1.18, "RPBE": 0.83, "optB86b-vdW": 1.02}}, "activation energy with equilibrium vacancies, eV": {"Zr-rich (where Si vacancies cost nothing)": {"r²SCAN": 1.47, "PBEsol": 1.49, "RPBE": 1.3, "optB86b-vdW": 1.4}, "Si-rich": {"r²SCAN": 2.27, "PBEsol": 2.62, "RPBE": 2.13, "optB86b-vdW": 2.4}}, "binding energy of the lowest pair, eV": {"r²SCAN": -0.37, "PBEsol": -0.24, "RPBE": -0.24, "optB86b-vdW": -0.25}, "activation energy at a fixed concentration of vacancies, eV": {"r²SCAN": 1.47, "PBEsol": 1.44, "RPBE": 1.3, "optB86b-vdW": 1.38}, "the path's highest hop that moves the guest": {"in which": "the guest moves 2.03 Å", "its top over the lowest pair, eV": {"r²SCAN": 1.11, "PBEsol": 1.2, "RPBE": 1.06, "optB86b-vdW": 1.13}}, "directions": "That barrier is for travel along [0 0 1] or any equivalent. A vacancy that goes further than 5.1 Å from the guest wasn't tried, and might open more directions at that barrier.", "migration barrier within the (0 1 0) plane or any equivalent (an upper bound), eV": {"r²SCAN": 1.16, "PBEsol": 1.26, "RPBE": 1.12, "optB86b-vdW": 1.19}, "migration barrier in all three dimensions (an upper bound), eV": {"r²SCAN": 1.72, "PBEsol": 1.92, "RPBE": 1.76, "optB86b-vdW": 1.9}, "agreement": "r²SCAN, PBEsol, RPBE and optB86b-vdW put the migration barrier from 1.06 to 1.20 eV, a spread of 13% of r²SCAN's value."}, "rates": {"about": "Each is log₁₀ of a rate in s⁻¹, as ν exp(−E/kT) with that functional's energy. ν is 4.2 THz, the frequency in a sine-shaped well of the limiting hop's r²SCAN height, length and mass. That leaves out the entropy and the number of equivalent hops, which can add two or more decades, and an error of 0.1 eV is 0.75 decades at 400 °C.", "one pair's passages over the highest saddle": {"100 °C": {"r²SCAN": -2.3, "PBEsol": -3.6, "RPBE": -1.7, "optB86b-vdW": -2.6}, "400 °C": {"r²SCAN": 4.3, "PBEsol": 3.6, "RPBE": 4.7, "optB86b-vdW": 4.2}, "800 °C": {"r²SCAN": 7.4, "PBEsol": 7.0, "RPBE": 7.7, "optB86b-vdW": 7.3}}}, "the lowest form, in r²SCAN": {"form": "The guest is on a site of Si, 0.02 Å from its centre. Empty site: Si (4.4 Å from the guest).", "guest's nearest atoms' distances, Å": {"Si": [2.28, 2.28], "Zr": [2.74, 2.75, 2.75, 2.75]}, "guest's Bader charge, e": -0.83, "guest's Bader volume, Å³": 16.0, "guest's moment, μB": 0.0, "relaxation volume, Å³": -4.7, "atoms around the guest (x y z from it, Å)": "Si -0.01 1.42 -1.78; Si -0.06 1.41 1.79; Zr 1.85 -0.80 -1.86; Zr 1.85 -0.80 1.88; Zr -1.90 -0.79 -1.83; Zr -1.86 -0.81 1.86; Zr 1.84 2.35 0.01; Zr -1.86 2.35 -0.01; Si 1.82 -2.92 0.01; Si -0.02 -2.92 -1.82; Si -0.02 -2.92 1.84; Si -1.85 -2.91 0.01"}, "the highest saddle, in r²SCAN": {"on a hop in which": "the guest moves 2.03 Å", "guest's nearest atoms' distances, Å": {"Si": [2.24, 2.24, 2.72], "Zr": [2.72, 2.73, 2.88]}, "guest's Bader charge, e": -0.55, "guest's Bader volume, Å³": 17.4, "guest's moment, μB": 0.0, "relaxation volume, Å³": -0.7, "atoms around the guest (x y z from it, Å)": "Si 1.99 -0.57 0.85; Si -2.00 -0.57 0.85; Si -0.01 -0.52 2.67; Zr 1.93 1.61 -1.04; Zr -1.94 1.61 -1.04; Zr -0.01 -2.74 0.90; Si 1.86 -0.55 -2.82; Si -1.87 -0.55 -2.82"}, "path": {"about": "Energies here are r²SCAN's with the quicker settings, over form A, which is the lowest with the final ones. These hops can be repeated without end, and each round advances the guest by 3.67 Å along [0 0 1] on average.", "forms": {"A": {"energy, eV": 0.0, "form": "The guest is on a site of Si, 0.02 Å from its centre. Empty site: Si (4.4 Å from the guest)."}, "B": {"energy, eV": 0.12, "form": "The guest is on a site of Si, 0.01 Å from its centre. Empty site: Si (4.5 Å from the guest)."}, "C": {"energy, eV": 0.12, "form": "The guest is on a site of Si, 0.02 Å from its centre. Empty site: Si (3.5 Å from the guest)."}, "D": {"energy, eV": 0.68, "form": "The guest lies off the sites, 1.89 Å from the nearest. Empty sites: Si (1.9 Å from the guest), Si (2.0 Å from the guest)."}, "E": {"energy, eV": 0.33, "form": "The guest is on a site of Si, 0.05 Å from its centre. Empty site: Si (3.4 Å from the guest)."}, "F": {"energy, eV": 0.43, "form": "The guest is on a site of Si, 0.05 Å from its centre. Empty site: Si (3.4 Å from the guest)."}}, "hops": [{"from": "B", "to": "C", "in which": "an atom of Si moves 1.82 Å", "top, eV": 0.46}, {"from": "C", "to": "D", "in which": "the guest moves 2.03 Å", "top, eV": 1.1}, {"from": "D", "to": "E", "in which": "the guest moves 1.84 Å", "top, eV": 0.83}, {"from": "E", "to": "F", "in which": "an atom of Si moves 2.56 Å", "top, eV": 0.92}, {"from": "F", "to": "E", "in which": "an atom of Si moves 2.56 Å", "top, eV": 0.92}, {"from": "E", "to": "D", "in which": "the guest moves 1.84 Å", "top, eV": 0.83}, {"from": "D", "to": "C", "in which": "the guest moves 2.03 Å", "top, eV": 1.1}, {"from": "C", "to": "B", "in which": "an atom of Si moves 1.82 Å", "top, eV": 0.46}]}, "run_times": ["r²SCAN relaxation of the perfect supercell, in our DFT code (120 atoms): 83 s on 16 vCPUs (AMD EPYC).", "r²SCAN single points at the full cutoff, on the fine mesh with a search for lower electronic states, and on the coarse mesh, in our DFT code, 13 runs (119 to 120 atoms): 30 to 40 s each on one H100.", "single points in PBEsol, RPBE, optB86b-vdW, in our DFT code, 4 runs (119 to 120 atoms): 11 to 62 s each on one H100.", "relaxations of a reference crystal or molecule in each functional, in our DFT code, 8 runs (1 to 8 atoms): 6 to 79 s each on 8 vCPUs (AMD EPYC).", "a search for forms and paths with the learned potential PET-MAD-S 1.6, which only proposes structures (119 atoms): 2,084 s on 8 vCPUs (AMD EPYC).", "a stretch of the search for the lowest path, which is many r²SCAN relaxations and elastic bands, in our DFT code (119 atoms): 352 s on one H100.", "a search for single sites' forms with the learned potential PET-MAD-S 1.6, which only proposes structures, 2 runs (119 to 120 atoms): 119 to 481 s each on 4 vCPUs (Intel Xeon).", "r²SCAN relaxations of one site, in our DFT code, 2 runs (119 to 120 atoms): 177 to 427 s each on 8 vCPUs (AMD EPYC, AMD EPYC 9755)."]}